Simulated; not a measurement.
{"formula": "LiBr·H2O", "space_group": "Pmma", "property": "band gap", "method": {"name": "HSE06, without phonons or spin–orbit coupling, but for the values that name the coupling", "program": "dft", "known_error": "In our tests on crystals other than halides to which it gave 4 to 6 eV, HSE06 missed 14 measured band gaps by 0.4 eV on average, nearly always too narrow, and 28 edges of absorption by as much, either way."}, "notes": ["Coordinates of k are in the reciprocal axes of the conventional cell."], "values": {"band_gap_eV": 5.79, "gap_type": "indirect", "valence_top_at": "zone-boundary point k = (0, 0.5, 0)", "conduction_bottom_at": "Γ", "least_direct_gap_eV": 5.89, "least_direct_gap_at": "Γ", "band_gap_with_spin_orbit_eV": 5.75}, "structure": {"cell": {"a": 5.953, "b": 4.004, "c": 5.232}, "sites": [["Li", "2a", 0, 0, 0], ["O", "2e", 0.25, 0, 0.2588], ["H", "4k", 0.25, 0.1901, 0.3761], ["Br", "2f", 0.25, 0.5, 0.7588]], "relaxed_in": "r²SCAN+rVV10", "starting_structure": "a calculated one from the Alexandria database"}, "ground_state": {"method": "r²SCAN+rVV10", "program": "dft", "energy_above_hull_meV_per_atom": 0, "band_gap_eV": 5.11, "magnetic_order": "none"}, "notes_on_the_results": {"notes": ["The gap with spin–orbit coupling is HSE06's, less the 0.04 eV that the coupling takes from the gap in r²SCAN on this structure."]}, "run_times": {"this_property": ["HSE06 single point with band energies (10 atoms, 54 k-points, bands at 5 k-points): 6 s on 16 vCPUs (Intel Xeon).", "r²SCAN single point, 2 runs (10 atoms): 5 s (72 k-points) and 8 s (320 k-points) on 4 vCPUs (Intel Xeon).", "r²SCAN single point with band energies, 3 runs (10 atoms, 72 k-points): from 5 s (bands at 10 k-points) to 7 s (bands at 114 k-points) on 4 vCPUs (Intel Xeon), summing to 18 s.", "r²SCAN+SOC single point with band energies (10 atoms, 72 k-points, with a search for the band edges over many further k-points): 6 s on 16 vCPUs (Intel Xeon).", "Together these used 5.3 vCPU-minutes.", "Of these, the runs added for a study of the band edges with spin–orbit coupling (methods run: r²SCAN, r²SCAN+SOC) used 3.7 vCPU-minutes.", "A calculation may also rest on runs that weren't added for it."]}}